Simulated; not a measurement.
{"formula": "Mg2In3Sn", "space_group": "Fmmm", "property": "orbital make-up of the electronic states", "method": {"name": "r²SCAN, with Löwdin's projections of the states", "program": "our DFT code", "known_error": "In our tests on 61 crystals, our DFT code and VASP agreed within 0.05 eV on a centre and 1 point on a share nine times in ten, but another choice of orbitals often changes a share by 10 to 60% of itself, and typically moves a centre by 0.1 eV, or by 0.3 for an early metal's d and 0.7 for a metal's p."}, "notes": ["Our DFT code projects the states on free atoms' orbitals, made orthogonal by Löwdin's method, and our own script averages over energy, so counts and shares are approximate.", "A shell's centre is the mean energy of the middle 80% of its filled states, over all its element's atoms, and its marks are the means around their 10% and 90% points. Its count includes its share of the bonds, so a formally empty shell has one too.", "Energies are from the Fermi level, and states are counted down to −17 eV. A shell may have gaps between its marks, so its centre is a mean and needn't be a level. Weight in a distant band can pull a mark far out, and the centre too.", "Densities of states are of both spins, and are converged to about 5%, except beside narrow peaks and in dips. Those at the Fermi level are averaged over about 0.1 eV, so beside a steep edge they take in its tail.", "The rest of the states lies in shells that aren't named, such as most elements' outer s, or in no orbital, as between the atoms. Most metals' empty p shells aren't projected on, so their neighbours' counts and shares take in part of that weight.", "These states are calculated without spin–orbit coupling, which would split In 5p and Sn 5p."], "values": {"filled_shells": {"In 5s": {"electrons_per_atom": 1.4, "centre_eV": -5.19, "lower_mark_eV": -8.5, "upper_mark_eV": -1.3}, "In 5p": {"electrons_per_atom": 2.2, "centre_eV": -3.18, "lower_mark_eV": -7.6, "upper_mark_eV": -0.6}, "Sn 5s": {"electrons_per_atom": 1.6, "centre_eV": -7.07, "lower_mark_eV": -9.4, "upper_mark_eV": -2.3}, "Sn 5p": {"electrons_per_atom": 3.0, "centre_eV": -2.87, "lower_mark_eV": -6.5, "upper_mark_eV": -0.6}}, "states_at_the_fermi_level_per_eV_per_atom": 0.34, "mean_states_per_eV_per_atom_in_ranges_from_the_fermi_level": {"−1.5 to 0 eV": 0.4, "−0.3 to 0 eV": 0.38, "0 to 0.3 eV": 0.37, "0 to 1.5 eV": 0.4}, "shares_at_the_fermi_level_percent": {"In 5p": 46, "Sn 5p": 18, "In 5s": 17, "Sn 5s": 4, "the rest": 15}, "states_at_the_fermi_level_per_eV_per_atom_of_its_element": {"In 5s": 0.12, "In 5p": 0.32, "Sn 5s": 0.084, "Sn 5p": 0.37}}, "structure": {"cell": {"a": 6.417, "b": 6.793, "c": 26.817}, "sites": [["Mg", "8f", 0.25, 0.25, 0.25], ["Mg", "8g", 0.2496, 0, 0], ["In", "8i", 0, 0, 0.1707], ["In", "16m", 0, 0.2455, 0.4231], ["Sn", "8i", 0, 0, 0.3249]], "relaxed_in": "r²SCAN", "starting_structure": "a calculated one from the Alexandria database"}, "ground_state": {"method": "r²SCAN", "program": "our DFT code", "energy_above_hull_meV_per_atom": 54, "magnetic_order": "none"}, "notes_on_the_results": {"notes": ["Within 1.5 eV of the Fermi level the density of states, per eV and atom and averaged over about 0.1 eV, is highest (0.44) at +0.95 eV. Within 1.5 eV of the Fermi level it is lowest (0.34) at the Fermi level."]}, "run_times": {"this_property": ["Our DFT code, r²SCAN single point with density of states (12 atoms, 8×8×8 k-mesh, 14×14×14 k-mesh for the density of states): 63 s on 16 vCPUs (AMD EPYC)."]}}